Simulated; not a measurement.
{"formula": "BiS2", "space_group": "P2_1", "property": "large polarons", "method": {"name": "r²SCAN+rVV10, by Fröhlich's model and Feynman's solution of it, from the band masses, the Born charges and the vibrations at Γ, with the response to a field in r²SCAN", "program": "dft", "known_error": "In our tests on six simple semiconductors and halides, the electrons' coupling lay within 20% of the value that follows from measurements in five (listed by Devreese, arXiv:cond-mat/0004497) and was half of it in CuCl (whose measured phonon we took from memory), and holes, edges of d or f bands and compounds of Pb, Bi or Po weren't tested."}, "notes": ["Spin–orbit coupling is left out. Where an edge is made of the levels of Bi, other than s levels, it can change that carrier's mass severalfold, and the other values change with the mass.", "Masses are in electron masses, at the polar phonons' energy from each band edge, and α is the Fröhlich coupling. The model leaves out short-range forces, which can trap a carrier whatever its α.", "Here k is in the reciprocal vectors of the cell that is given.", "The remaining notes are on the crystal's structure and ground state.", "Without spin–orbit coupling, the gap in r²SCAN+rVV10 of a compound of Pb, Bi or Po can be far wider than the real one, as it is in PbTe and Bi₂Te₃.", "With spin–orbit coupling a gap in r²SCAN+rVV10 is usually too narrow, so it needn't be nearer the real one than the gap without."], "caution": "Some of these results are doubtful; see the notes after them.", "structure": {"cell": {"a": 4.028, "b": 10.156, "c": 7.313, "beta": 106.03}, "sites": [["Bi", "2a", 0.0583, 0, 0.1192], ["Bi", "2a", 0.2796, 0.7647, 0.5584], ["S", "2a", 0.0838, 0.2538, 0.1693], ["S", "2a", 0.2958, 0.509, 0.591], ["S", "2a", 0.37, 0.2277, 0.7403], ["S", "2a", 0.4186, 0.0368, 0.8396]], "relaxed_in": "r²SCAN+rVV10", "starting_structure": "a guess, made by putting other elements into another crystal's structure, and relaxing or resizing it with learned potentials"}, "values": {"electron_frohlich_coupling": 0.742, "electron_polaron_binding_meV": 19, "electron_polaron_mass_m_e": 0.29, "hole_frohlich_coupling": 1.24, "hole_polaron_binding_meV": 31, "hole_polaron_mass_m_e": 0.94, "mean_longitudinal_polar_phonon_meV": 25}, "ground_state": {"method": "r²SCAN+rVV10", "program": "dft", "energy_above_hull_meV_per_atom": 22, "magnetic_order": "none"}, "notes_on_the_results": {"notes": ["ε∞ is 12.06 and ε₀ is 49.9, and 1/ε∞ − 1/ε₀, as a mean over directions, is 0.0594. The longitudinal polar modes that screen most lie between 16 and 36 meV.", "Electrons, at a point near k = (0.38, 0, −0.19): the conductivity mass is 0.25, and α uses ⟨√m⟩² = 0.27. Summed over the polar modes, α is 0.74, and with a mean phonon of 25 meV the length √(ħ/2mω) is 23.8 Å. The polaron is bound by 18.6 meV, and its mass is 0.29.", "Holes, at a point near k = (0.41, 0, −0.2): the conductivity mass is 0.73, and α uses ⟨√m⟩² = 0.78. Summed over the polar modes, α is 1.24, and with a mean phonon of 25 meV the length √(ħ/2mω) is 14.0 Å. The polaron is bound by 31.0 meV, and its mass is 0.94. With the band's anisotropy, the coupling is taken to add to the polaron's mass as α = 1.37 would in a round band. Another valley at a point near k = (0.01, 0, 0.16), 0.07 eV further from the gap, is left out.", "With so narrow a calculated gap, ε∞ and a light band's mass can be far off, and the polarons' values with them.", "The remaining notes are on the crystal's structure and ground state.", "The crystal's structure is within 0.1 Å of space group Cmc2_1.", "Another structure of this formula, one from the Materials Project in space group C2/m, lies 11 meV per atom below the crystal."]}, "run_times": {"this_property": ["r²SCAN+rVV10 finite-difference Γ-point phonons with their ground state (12 atoms, 105 k-points): 4.2 min on 16 vCPUs (Intel Xeon).", "r²SCAN DFPT permittivity and Born charges with their ground state (12 atoms, 105 k-points, 400-point k-mesh for the density and further k-points of its own for the field's response): 3.3 min on 16 vCPUs (Intel Xeon).", "r²SCAN+rVV10 single point with band energies, 2 runs (12 atoms, 40 k-points): 15 s (bands at 196 k-points) and 44 s (bands at 197 k-points) on 16 vCPUs (AMD EPYC).", "r²SCAN+rVV10 single point with band energies, 4 runs (12 atoms, 40 k-points): from 13 s (bands at 1 k-point) to 18 s (bands at 15 k-points) on 4 vCPUs (Intel Xeon), summing to 58 s.", "Together these used 2.3 vCPU-hours."]}}